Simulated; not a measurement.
{"formula": "BaCu4SbAs2", "space_group": "P4/mmm", "property": "plasma frequency and Fermi velocity", "method": {"name": "r²SCAN", "program": "The DFT code and BoltzTraP2 26.3.1", "known_error": "In our tests on 28 metals, its plasma frequencies missed the measured ones by 13% in the median and were mostly too high, most of all in the magnets Fe and FeSn, at 1.7 and 2.6 times the measured."}, "notes": ["BoltzTraP2 interpolated the bands from 126 irreducible k-points. The sums over the Fermi surface are at 300 K, without spin–orbit coupling. The plasma frequency is Drude's, unscreened. All electrons are taken to have one mean free path λ, which isn't calculated. Correlations that make electrons heavier are left out."], "structure": {"cell": {"a": 4.15, "c": 9.286}, "sites": [["Ba", "1a", 0, 0, 0], ["Cu", "4i", 0, 0.5, 0.3233], ["Sb", "1b", 0, 0, 0.5], ["As", "2h", 0.5, 0.5, 0.1938]], "relaxed_in": "r²SCAN", "starting_structure": "a calculated one from the Alexandria database"}, "values": {"plasma_frequency_eV": 4.14, "rms_fermi_velocity_1e5_m_per_s": 6.25, "resistivity_times_mean_free_path_1e-16_ohm_m2": 18.6, "lowest_plasma_frequency_eV": 2.76, "highest_plasma_frequency_eV": 4.68, "resistivity_times_mean_free_path_along_best_axis_1e-16_ohm_m2": 14.7, "resistivity_times_mean_free_path_along_worst_axis_1e-16_ohm_m2": 38.5}, "ground_state": {"method": "r²SCAN", "program": "dft", "energy_above_hull_meV_per_atom": 36, "magnetic_order": "none"}, "notes_on_the_results": {"notes": ["The plasma frequency is 4.68 eV in the ab plane and 2.76 along c, with a root mean square of 4.14. On their own k-mesh, these sums have 0.34 states per eV and atom at the Fermi level.", "The resistivity times λ is 14.7 × 10⁻¹⁶ Ω m² in the ab plane and 38.5 along c, with a harmonic mean of 18.6."]}, "run_times": {"this_property": ["r²SCAN single point with band energies, 2 runs (8 atoms, 294 k-points): 28 s (bands at 60 k-points) and 39 s (bands at 126 k-points) on 4 vCPUs (AMD EPYC).", "r²SCAN single point with band energies (8 atoms, 294 k-points, bands at 320 k-points): 12 s on 16 vCPUs (AMD EPYC).", "BoltzTraP2, band interpolation and Boltzmann transport, 2 runs (8 atoms, 5 bands): 4 s (60 irreducible k-points) and 4 s (126 irreducible k-points) on 4 vCPUs (Intel Xeon).", "Together these used 8.2 vCPU-minutes."]}}